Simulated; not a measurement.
{"formula": "RbCl", "space_group": "Fm-3m", "property": "a first look at the mean thermal expansion and, from orthorhombic up, each axis's", "method": {"name": "quasi-harmonic phonons in a learned potential, starting from the crystal as relaxed in r²SCAN+rVV10", "program": "the learned potential PET-OMAD", "settings": {"potential": "PET-OMAD"}, "run_in": "PET-OMAD", "by_quantity": ["bulk modulus: PET-OMAD, Reuss's bound at 300 K, on a structure that the potential relaxed and DFT didn't", "Grüneisen parameter, linear thermal expansion: PET-OMAD, quasi-harmonic to first order, on a structure that the potential relaxed and DFT didn't, at 300 K", "heat capacity: PET-OMAD, quasi-harmonic to first order, at constant pressure, on a structure that the potential relaxed and DFT didn't, at 300 K"], "in_general": "The potential, not DFT, relaxes the crystal, whose phonons are calculated with it pulled and pushed. Grüneisen's relation gives the expansion, at the volume of 0 K. A potential's phonons can change erratically with strain. Which axis expands most is often wrong. The potential gives the forces and stresses. Our own scripts relax the crystal and take its compliance and force constants by finite differences, phonopy interpolates those, and the scripts sum over the modes.", "caveats": ["This first-order formula was chosen here over the full quasi-harmonic one because it matched measured expansions better, and this crystal may have been among those compared."]}, "values": {"mean_linear_thermal_expansion_at_300_K_by_a_learned_potential_in_10⁻⁶/K": 39.0, "mean_linear_thermal_expansion_from_300_to_1000_K_by_a_learned_potential_in_10⁻⁶/K": null, "mean_Grüneisen_parameter_at_300_K_by_a_learned_potential": 1.58, "thermal_pressure_coefficient_at_300_K_by_a_learned_potential_in_MPa/K": 1.82, "Reuss_bulk_modulus_at_300_K_by_a_learned_potential_in_GPa": "13.6 (and 16.2 at 0 K without vibrations)", "heat_capacity_at_constant_pressure_at_300_K_by_a_learned_potential_in_J/(K·mol_of_atoms)": 25.9, "thermal_expansion_along_a_at_300_K_by_a_learned_potential_in_10⁻⁶/K": 39.0, "thermal_expansion_along_b_at_300_K_by_a_learned_potential_in_10⁻⁶/K": 39.0, "thermal_expansion_along_c_at_300_K_by_a_learned_potential_in_10⁻⁶/K": 39.0}, "structure": {"cell": {"a": 6.547}, "sites": [["Rb", "4a", 0, 0, 0], ["Cl", "4b", 0.5, 0.5, 0.5]], "relaxed_in": "r²SCAN+rVV10", "starting_structure": "a measured one from the Crystallography Open Database"}, "notes_on_the_results": {"notes": ["Thermal expansion, quasi-harmonic to first order, in the learned potential PET-OMAD, which learned PBEsol. The potential itself relaxed the crystal, to 35.08 Å³ per atom, and every value here is for that structure, which DFT didn't relax. The phonons are on a dense mesh, with the crystal pulled and pushed a little. It leaves out electrons, spins, defects, melting and other changes of phase, and any anharmonicity beyond the modes' shift with strain.", "At 300 K the mean linear coefficient is 39.0 × 10⁻⁶/K. The mean coefficient is 33.4 at 100 K, 38.1 at 200 K and 39.4 at 400 K. By 500 K its mean length has changed by over 1.7%, beyond which this first-order theory isn't trusted. At face value, and if the crystal stays solid, it gives an average of 39.6 from 300 to 1000 K, which isn't counted as a result. The modes and the stiffness are kept as at 0 K, so a real crystal's coefficient usually rises further when hot.", "At 300 K the coefficient is the mean Grüneisen parameter, 1.58, times the heat capacity, 1.15 J/(K cm³), over three times the bulk modulus, 15.5 GPa by Reuss's bound, all at the volume that zero-point motion gives at 0 K. The first two multiply to the thermal pressure coefficient, by which the pressure rises at fixed volume: 1.82 MPa/K.", "The lower half of the modes, at 60 cm⁻¹ on average and with 86% of their kinetic energy on Rb, have a Grüneisen parameter of 0.95, and add 11.8 × 10⁻⁶/K to the mean coefficient. For the upper half (118 cm⁻¹, 86% on Cl) those are 2.22 and 27.2.", "Zero-point motion changes the static crystal's volume by +0.85%, and warming to 300 K by a further +2.84%. That takes the bulk modulus from the static crystal's 16.2 GPa to 13.6. The heat capacity at 300 K is 24.5 J/(K·mol of atoms) at constant volume, and 25.9 at constant pressure."]}, "run_times": {"this_calculation": ["The learned potential PET-OMAD, relaxation (2 atoms): 10 s on 4 vCPUs (AMD EPYC).", "The learned potential PET-OMAD, relaxation, and quasi-harmonic phonons in supercells (2-atom unit cell): 36 s on 4 vCPUs (AMD EPYC).", "Together these used 3.1 vCPU-minutes."]}}